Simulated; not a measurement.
{"formula": "RaLaEuZnO5", "space_group": "Fmmm", "property": "magnetic ordering temperature, exchange couplings and magnons", "method": {"name": "r²SCAN+U (U = 5.4 eV on Eu) linear response, with a classical Monte Carlo", "program": "The DFT code and UppASD 6.0.2", "known_error": "Our tests had too few crystals with such spins to give its error."}, "notes": ["These values belong to the calculated collinear order, which may well not be the real one, and another order would have others.", "The spins are turned slightly, with all the electrons free to relax, and the energy is mapped on E = −Σ J e·e over pairs of unit vectors, so a positive J favours parallel spins.", "The response is on a k-mesh of 48 points, with 372 empty bands and a smearing of 0.05 eV.", "The Curie–Weiss temperature is much rougher than an ordering temperature, and can have the wrong sign where couplings compete.", "With the same couplings, quantum spins S would have mean-field and Curie–Weiss temperatures (S + 1)/S times as large as these classical ones.", "The model leaves out the spins' dipolar energy, which matters where they order at a few kelvin.", "With a U the couplings and magnons may still be too strong. Classical spins order too low, which can hide that in the temperature.", "The values leave out spin–orbit coupling.", "The remaining notes are on the crystal's structure and ground state.", "Nearly all the compounds of Ra from which the hull is built are copies of like elements' compounds, so a missing competing phase is likelier than usual.", "r²SCAN puts Eu's filled 4f levels too high, which narrows the gap of a compound of divalent Eu or closes it, and its volume can be 5% too small. It also binds trivalent Eu too weakly, by about 0.6 eV for each Eu atom beyond its usual error, in our test against measurement.", "Beside the open 4f shell of trivalent Ce, Eu or Yb, the gap in r²SCAN usually opens at the 4f levels, and was 4 to 8 times too narrow in our tests on five oxides.", "r²SCAN can choose the wrong magnetic order, or give one to a crystal that really has none."], "caution": "Some of these results are doubtful; see the notes after them.", "values": {"curie_temperature_K": null}, "structure": {"cell": {"a": 9.596, "b": 9.753, "c": 11.641}, "sites": [["Ra", "8f", 0.25, 0.25, 0.25], ["La", "8h", 0, 0.1757, 0], ["Eu", "8g", 0.3247, 0, 0], ["Zn", "8i", 0, 0, 0.2493], ["O", "8e", 0.25, 0.25, 0], ["O", "16m", 0, 0.1395, 0.3693], ["O", "16n", 0.1466, 0, 0.1304]], "relaxed_in": "r²SCAN", "starting_structure": "a guess, made by putting other elements into another crystal's structure, with its cell estimated from like compounds, by learned potentials and a fit to DFT's volumes"}, "ground_state": {"method": "r²SCAN", "program": "dft", "energy_above_hull_meV_per_atom": 23, "magnetic_order": "ferromagnetic", "kind_of_order_is_decided_in_this_method": false}, "notes_on_the_results": {"notes": ["None of the figures below is given as a value, since its Eu has the moment of the trivalent ion, whose real orbital moment cancels its spin, so that the real crystal may lack the model's spins on Eu.", "In this calculation it is an insulator. Its spins are Eu 6.00 μB, with what they induce around them.", "The chief couplings in meV, each with the first atom's number of such neighbours: Eu–Eu +0.75 (1 at 3.36 Å), −0.37 (2 at 5.08 Å), +0.01 (2 at 5.99 Å), −0.11 (1 at 6.23 Å).", "All of one atom's couplings add up to: Eu −0.03 meV. The model fades them out between 7 and 14 Å, and each sum is of the faded ones, though the chief couplings are given whole. Couplings that aren't listed change these sums markedly.", "Cooled in UppASD, the model ends in another collinear order, 0.74 meV per spin below this order. In that state the Eu–Eu pairs at 5.08 Å that are parallel in this order have a mean cosine of −1.00, and the Eu–Eu pairs at 6.84 Å that are parallel in this order have a mean cosine of −1.00.", "In a classical Monte Carlo (UppASD) the cooled state orders at 2.5 K, against 5.6 K in mean field. That state isn't the collinear order that was calculated. Couplings from small turns may not hold so far from the calculated order, so they suggest only that turning some spins would lower it. The Curie–Weiss temperature is −0.12 K for these classical spins.", "In our tests this response put near neighbours' couplings up to about 4 meV too far in favour of the order that it started from. With couplings as weak as these, that can decide whether the order is stable, and raise its temperature and its magnons' energies and speeds.", "The remaining notes are on the crystal's structure and ground state.", "Its Eu has a moment of about 6 μB, which marks it as trivalent, or nearly so. The real trivalent ion has no moment in its ground state, since its orbital moment, which is left out here, cancels its spin. r²SCAN also puts its one empty majority-spin 4f level at or just above the Fermi level, which closes any real gap or makes it far too narrow.", "A distortion to a lower symmetry shifts atoms by up to 0.04 Å, which is averaged out in the structure that is given."]}, "run_times": {"this_property": ["r²SCAN+U single point (36 atoms, 32 k-points, spin-polarised, light settings): 2.2 min on 16 vCPUs (Intel Xeon).", "r²SCAN+U single point with exchange couplings (36 atoms, 48 k-points, spin-polarised): 48 min on 32 vCPUs (Intel Xeon).", "UppASD, classical Heisenberg Monte Carlo temperature scan with the model's ground state (4 spins and 178 couplings per cell, supercells of some thousands of spins): 27 s on 16 vCPUs (AMD EPYC).", "Together these used 27 vCPU-hours."]}}